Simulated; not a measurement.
{"formula": "AgV2(PO4)3", "space_group": "R-3c", "property": "band gap", "method": {"name": "HSE06, without phonons or spin–orbit coupling", "program": "dft", "known_error": "In our tests on seven magnetic oxides of Ti or V, HSE06's gap was 0.9 to 2.2 eV wider than the measured one."}, "notes": ["HSE06's band edges were sought on its k-mesh, at points where the ground state's bands lie at or near their edges, and where its own levels pointed to a narrower gap. So a place that symmetry doesn't fix is usually taken from those bands, and is only rough.", "HSE06 can hold up moments and open a false gap in a compound that is really a metal, as many with one d electron or a mixed valence are.", "Coordinates of k are in the reciprocal axes of the conventional cell.", "The remaining notes are on the crystal's structure and ground state.", "r²SCAN+U can choose the wrong magnetic order, or give one to a crystal that really has none.", "A U can give moments to a compound with one d electron that really has none, as it does the metal SrVO₃, and VO₂, whose ions really pair."], "structure": {"cell": {"a": 8.458, "c": 21.813}, "sites": [["Ag", "6b", 0, 0, 0], ["V", "12c", 0, 0, 0.146], ["P", "18e", 0.2863, 0, 0.25], ["O", "36f", 0.0281, 0.1914, 0.9099], ["O", "36f", 0.0287, 0.201, 0.1922]], "relaxed_in": "r²SCAN+U (U = 1 eV on V)", "starting_structure": "a guess, made by putting other elements into another crystal's structure, and relaxing or resizing it with learned potentials"}, "values": {"band_gap_eV": 2.42, "gap_type": "indirect", "valence_top_at": "Γ", "conduction_bottom_at": "near k = (0.2, 0.2, 0.4)", "least_direct_gap_eV": 2.45, "least_direct_gap_at": "near k = (0.07, 0.09, 0.13)", "sizes_of_the_largest_moments_within_atomic_spheres_μB": {"V": 0.81}}, "ground_state": {"method": "r²SCAN+U", "program": "dft", "energy_above_hull_meV_per_atom": 0, "band_gap_eV": 1.13, "magnetic_order": "antiferromagnetic"}, "run_times": {"this_property": ["HSE06 single point with band energies (36 atoms, 16 k-points, bands at 5 k-points, spin-polarised): 91 s on 16 vCPUs (AMD EPYC)."]}}